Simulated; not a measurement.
{"formula": "LaSc3", "space_group": "Imm2", "property": "plasma frequency and Fermi velocity", "method": {"name": "r²SCAN", "program": "The DFT code and BoltzTraP2 26.3.1", "known_error": "In our tests on 28 metals, its plasma frequencies missed the measured ones by 13% in the median and were mostly too high, most of all in the magnets Fe and FeSn, at 1.7 and 2.6 times the measured."}, "notes": ["BoltzTraP2 interpolated the bands from 308 irreducible k-points. The sums over the Fermi surface are at 300 K, without spin–orbit coupling. The plasma frequency is Drude's, unscreened. All electrons are taken to have one mean free path λ, which isn't calculated. Correlations that make electrons heavier are left out.", "These are the figures of the magnetic order that is given, and can change much with that order."], "caution": "The crystal's structure or ground state is in some doubt; see the notes after the results.", "values": {"plasma_frequency_eV": 2.16, "rms_fermi_velocity_1e5_m_per_s": 1.8, "resistivity_times_mean_free_path_1e-16_ohm_m2": 20.7, "lowest_plasma_frequency_eV": 1.82, "highest_plasma_frequency_eV": 2.45, "resistivity_times_mean_free_path_along_best_axis_1e-16_ohm_m2": 16.8, "resistivity_times_mean_free_path_along_worst_axis_1e-16_ohm_m2": 27.6, "spin_polarisation_of_current_percent": 17}, "structure": {"cell": {"a": 3.51, "b": 10.771, "c": 5.854}, "sites": [["La", "2a", 0, 0, 0], ["Sc", "2b", 0, 0.5, 0.017], ["Sc", "4d", 0, 0.2398, 0.3655]], "relaxed_in": "r²SCAN", "starting_structure": "a calculated one from the Alexandria database"}, "ground_state": {"method": "r²SCAN", "program": "dft", "energy_above_hull_meV_per_atom": 98, "magnetic_order": "ferromagnetic", "kind_of_order_is_decided_in_this_method": false}, "notes_on_the_results": {"notes": ["The plasma frequency is 2.45 eV along a, 2.16 along b and 1.82 along c, with a root mean square of 2.16.", "The resistivity times λ is 16.8 × 10⁻¹⁶ Ω m² along a, 20.3 along b and 27.6 along c, with a harmonic mean of 20.7.", "The mean plasma frequency is 1.65 eV for the majority spin and 1.39 eV for the minority spin, which add in squares. In these sums the two spins have 0.98 and 0.54 states per eV and atom, with root-mean-square velocities of 1.72 and 1.95 × 10⁵ m/s. With one relaxation time, the current's spin polarisation is 17%, in favour of the majority spin.", "The remaining notes are on the crystal's structure and ground state.", "The magnetic order is undecided, since the lowest states are too close to rank with confidence. DFT often gives a metal weak moments that the real one lacks, so this one's may not be real."]}, "run_times": {"this_property": ["r²SCAN single point with band energies, 3 runs (4 atoms, 1,920 k-points, spin-polarised): from 46 s (bands at 112 k-points) to 1.7 min (bands at 320 k-points) on 16 vCPUs (Intel Xeon), summing to 3.9 min.", "BoltzTraP2, band interpolation and Boltzmann transport, 2 runs (4 atoms, 12 bands): 5 s (112 irreducible k-points) and 6 s (308 irreducible k-points) on 4 vCPUs (AMD EPYC).", "Together these used 64 vCPU-minutes."]}}